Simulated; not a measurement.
{"formula": "Ba3Y4O9", "space_group": "R32", "property": "infrared spectrum", "method": {"name": "r²SCAN, from the harmonic vibrations at Γ and the Born charges", "program": "dft", "known_error": "In our tests of r²SCAN on 200 measured infrared and Raman lines of 41 crystals, half of the frequencies were within 1.6% and nine in ten within 7%, soft ones worst, but no intensity was compared with a measurement."}, "notes": ["By symmetry, the optical modes are 7A1, seen in Raman spectra alone; 8A2, seen in infrared spectra alone; and 15E, seen in both Raman and infrared spectra.", "The lines are at their harmonic, transverse frequencies. Stability away from Γ wasn't calculated. Only some are described one by one, mostly the strongest. Intensities are areas, averaged over directions and for a mole of the formula as it's written. A relative one has the largest as 100. Brackets give the direction of the field that is absorbed. Only the main shares of the kinetic energy are given. A line with no motion named may still stretch bonds.", "The remaining notes are on the crystal's structure and ground state.", "The gap in r²SCAN is typically 20 to 30% too narrow, by our tests."], "caution": "Some of these results are doubtful; see the notes after them.", "values": {"infrared_active_lines": 23, "strongest_line_cm-1": 436, "its_intensity_km_per_mol": 3106, "total_intensity_km_per_mol": 13202, "highest_polar_longitudinal_frequency_cm-1": 664, "lines": [{"frequency_cm-1": 12, "symmetry": "A2 (∥ c)", "relative_intensity": 5, "raman_active": false, "kinetic_energy": "Ba 81%"}, {"frequency_cm-1": 110, "symmetry": "E (⊥ c)", "relative_intensity": 15, "raman_active": true, "kinetic_energy": "Ba 77%"}, {"frequency_cm-1": 148, "symmetry": "E (⊥ c)", "relative_intensity": 15, "raman_active": true, "kinetic_energy": "O 59%, Ba 27%"}, {"frequency_cm-1": 218, "symmetry": "E (⊥ c)", "relative_intensity": 27, "raman_active": true, "kinetic_energy": "O 70%, Y 27%"}, {"frequency_cm-1": 245, "symmetry": "A2 (∥ c)", "relative_intensity": 22, "raman_active": false, "kinetic_energy": "Y 77%, O 23%"}, {"frequency_cm-1": 257, "symmetry": "A2 (∥ c)", "relative_intensity": 85, "raman_active": false, "kinetic_energy": "O 64%, Y 35%"}, {"frequency_cm-1": 285, "symmetry": "E (⊥ c)", "relative_intensity": 90, "raman_active": true, "kinetic_energy": "O 76%, Y 24%"}, {"frequency_cm-1": 436, "symmetry": "E (⊥ c)", "relative_intensity": 100, "raman_active": true, "kinetic_energy": "O 94%", "motion": "stretches Y–O"}, {"frequency_cm-1": 541, "symmetry": "A2 (∥ c)", "relative_intensity": 25, "raman_active": false, "kinetic_energy": "O 98%", "motion": "stretches Y–O"}, {"frequency_cm-1": 663, "symmetry": "A2 (∥ c)", "relative_intensity": 0, "raman_active": false, "kinetic_energy": "O 97%", "motion": "stretches Y–O"}], "all_absorbing_lines_cm-1": [12, 80, 83, 110, 116, 136, 148, 157, 178, 218, 231, 245, 252, 257, 285, 319, 327, 401, 436, 476, 483, 541, 663], "their_relative_intensities": [5, 6, 2, 15, 1, 7, 15, 0, 0, 27, 9, 22, 1, 85, 90, 1, 1, 4, 100, 2, 7, 25, 0]}, "structure": {"cell": {"a": 6.096, "c": 25.438}, "sites": [["Ba", "3a", 0, 0, 0], ["Ba", "6c", 0, 0, 0.4169], ["Y", "6c", 0, 0, 0.1565], ["Y", "6c", 0, 0, 0.2819], ["O", "9d", 0.4357, 0, 0], ["O", "18f", 0.0138, 0.5694, 0.4437]], "relaxed_in": "r²SCAN", "starting_structure": "a calculated one from the Materials Project"}, "ground_state": {"method": "r²SCAN", "program": "dft", "energy_above_hull_meV_per_atom": 24, "magnetic_order": "none"}, "notes_on_the_results": {"notes": ["The second strongest line, at 285 cm⁻¹, is 90% as strong as the strongest, so a small error could make them change places.", "The Born charges, as means over directions and each element's atoms, are 2.69 for Ba, 3.65 for Y and −2.52 for O.", "The polar mode at 12 cm⁻¹ is so soft that a small error in the forces would move it far.", "The lowest vibration at Γ, at 12 cm⁻¹, is too near zero to tell whether the crystal would distort.", "The remaining notes are on the crystal's structure and ground state.", "The crystal's relaxation began in space group R3 with 16 atoms in the primitive cell, and ended within 0.03 Å of the higher symmetry of space group R32."]}, "run_times": {"this_property": ["r²SCAN DFPT Γ-point phonons, permittivity and Born charges with their ground state (16 atoms, 32 k-points, 144-point k-mesh for the field's response in a reduced basis): 13 min on 16 vCPUs (Intel Xeon)."]}}